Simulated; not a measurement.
{"formula": "Zn4TeSe3", "space_group": "R3m", "property": "point defect", "of": {"defect": "Zn vacancy", "site": ["Zn", "3a", 0, 0, 0]}, "method": {"name": "r²SCAN+rVV10 supercell at one k-point, searched from several starting structures in PBEsol, corrected for its size, and set against HSE06's band edges", "program": "VASP 6.6.1, with our DFT code for the band edges and the permittivity, and pydefect 0.10.1 for the correction", "known_error": "This sort of defect wasn't checked systematically, but donors' levels deeper than 0.1 eV were 0.4 eV from measured ones on average, and anion vacancies' 0.6 eV; formation energies were 0.5 eV off for Schottky and Frenkel pairs, nearly all in halides, and a like calculation of neutral oxygen vacancies was 0.8 eV off."}, "notes": ["Charges from +4 to −2 were calculated, in a supercell of 56 atoms whose images lie 10.8 Å apart. There, at one mean-value k-point, away from Γ, VASP relaxed 28 defect structures with PBEsol, and then, with r²SCAN+rVV10, the best at each charge that the defect held. A relaxation stops, often at its first step in the second functional, once it is predicted to gain under 4 meV more in the first or 8 meV in the second, and that gain is counted. One that runs out of steps may have up to 50 meV left. The size correction (after Kumagai and Oba) uses a static permittivity of 9.6 to 9.8 by axis. Of three sites it is on the one that is lowest at a charge of −2, by 0.15 and 0.15 eV in PBEsol. Its other charges were started only there, and on another site its levels may differ. Of the four sites that Zn has, only three were calculated.", "At a charge of 0 or above, the vacancy's holes can bond the anions around it in many ways. So further starting structures brought those anions together, or moved one towards the empty site. The most promising new structures, if any, were also relaxed in r²SCAN+rVV10, and count where it finds them clearly lower. A still lower one isn't ruled out.", "The remaining notes are on the crystal's structure and ground state.", "Without spin–orbit coupling, a narrow gap in r²SCAN+rVV10 of a compound of Sb, Te, Hg or Tl can be too wide as well as too narrow.", "With spin–orbit coupling a gap in r²SCAN+rVV10 is usually too narrow, so it needn't be nearer the real one than the gap without."], "caution": "Some of these results are doubtful; see the notes after them.", "values": {"host_band_gap_eV": 1.52, "stable_charges": [0, -1, -2], "further_charges_may_be_stable": true, "transition_levels": [{"charges": "0/-1", "above_valence_band_eV": null, "below_conduction_band_eV": null}, {"charges": "-1/-2", "above_valence_band_eV": 0.71, "below_conduction_band_eV": 0.81}], "formation_energy_with_fermi_level_at_valence_band_top_eV": {"0": null, "-1": 1.45, "-2": 2.16}, "formation_energy_with_fermi_level_in_mid_gap_eV": 0.64, "growth_for_these_energies": {"favours_the_defect": "most", "chemical_potentials_from_elements_at_0_K_eV": {"Zn": -1.07}, "in_equilibrium_with": ["the phases into which the crystal would decompose, in its place", "elemental Te", "solid ZnTe from the Materials Project"]}, "opposite_growth": {"chemical_potentials_from_elements_at_0_K_eV": {"Zn": 0.0}, "in_equilibrium_with": ["the phases into which the crystal would decompose, in its place", "elemental Zn"], "adds_to_formation_energy_eV": 1.07}, "unpaired_electrons": {"-1": 1, "-2": 0}}, "structure": {"cell": {"a": 4.07, "c": 39.843}, "sites": [["Zn", "3a", 0, 0, 0], ["Zn", "3a", 0, 0, 0.2418], ["Zn", "3a", 0, 0, 0.4943], ["Zn", "3a", 0, 0, 0.7469], ["Te", "3a", 0, 0, 0.3077], ["Se", "3a", 0, 0, 0.061], ["Se", "3a", 0, 0, 0.5557], ["Se", "3a", 0, 0, 0.8083]], "relaxed_in": "r²SCAN+rVV10", "starting_structure": "a calculated one from the Alexandria database"}, "ground_state": {"method": "r²SCAN+rVV10", "program": "our DFT code", "energy_above_hull_meV_per_atom": 23, "magnetic_order": "none"}, "notes_on_the_results": {"notes": ["Aligned by the mean electrostatic potential, HSE06's valence-band top lies 0.25 eV below r²SCAN+rVV10's, and its conduction-band bottom 0.27 eV above r²SCAN+rVV10's, whose gap is 1.00 eV with the supercell's settings. These values leave out spin–orbit coupling, which narrows the ground state's gap by 0.27 eV. Unless it is said below, a deep level stays put while those edges move, so its depth changes by that edge's shift.", "The level (0/−1) isn't given: a further hole may well be held like the one before it, but this method can't show how deeply. It isn't known whether the defect can turn positive. At a charge of −1 the hole has a wide orbital made of the band's own states, so that hole's energy is counted from the valence-band top, and moves with it from r²SCAN to HSE06.", "At a charge of −2, its nearest Se (at first 2.43 Å away) moves about 0.15 Å inwards, and its 3 nearest Te (at first 2.56 Å away) move about 0.25 Å inwards. At a charge of −1, with one unpaired electron and 52% of the atoms' spin on two Te, its nearest Se (at first 2.43 Å away) moves about 0.15 Å inwards, and its 3 nearest Te (at first 2.56 Å away) move about 0.25 Å inwards.", "These energies put the crystal 23 meV per atom above its competing phases of other formulas, which is within the functional's error, so it is taken as level with them, which narrows the chemical potentials' range or fixes them.", "The following capture's numbers are only for information, and aren't settled, since a carrier has a wide orbital, which so small a cell confines. At a charge of −1 the defect can capture an electron from the conduction-band bottom, which frees 0.81 eV. The atoms then move, by 2.5 amu^½ Å in mass-weighted distance, and give 0.24 eV to phonons, so the emission peaks at 0.57 eV. Of that relaxation, 0.10 eV is the correction for the cell's size, mostly for the ions' polarisation beyond it. The motion and its forces are only those within the cell. By the forces that set off that motion, the phonons' mean energy is 21 meV, and so the Huang–Rhys factor is 11. That makes the band 0.17 eV wide at half its height in the cold, and 0.27 eV at 300 K. The two states' parabolas cross 0.34 eV up, which is the classical barrier to capture without light. Any error in HSE06's gap passes into these energies.", "These further numbers aren't settled. By r²SCAN+rVV10's own states, at +4, +3, +2, +1, 0, −1 and −2, (0/−1) lies 0.02 eV inside the valence band. A carrier in a wide orbital is counted from its band edge there, and moves with it from r²SCAN to HSE06. The energy of so spread a hole depends on the cell. At its one k-point, the perfect crystal's highest filled level lies 0.24 eV below the valence-band top.", "These numbers aren't settled, and are only for information. With the Fermi level at the valence-band top, the formation energy came out at 1.37 eV or less at a charge of 0. A bound isn't a run's energy, but that of the next charge with a weakly bound carrier added.", "With the Fermi level at the valence-band top, the formation energy is 4.27 eV at a charge of +4, 3.33 eV at +3, 2.58 eV at +2 and 2.03 eV at +1. By these runs those charges are never stable, and in a larger cell the defect may not keep them.", "With the Fermi level less than 0.44 eV below the conduction-band bottom its energy is below zero, so it would form until it had pushed the Fermi level back."]}, "run_times": {"this_property": ["Our DFT code, r²SCAN single point, 2 runs (8 atoms): 8 s (64 k-points) and 9 s (256 k-points) on 4 vCPUs.", "Our DFT code, r²SCAN single point with band energies, 3 runs (8 atoms): from 7 s (64 k-points, bands at 3 k-points) to 22 s (64 k-points, bands at 48 k-points) on 4 vCPUs, summing to 36 s.", "Our DFT code, HSE06 single point (8 atoms, 100 k-points): 50 s on 16 vCPUs (AMD EPYC).", "Our DFT code, r²SCAN DFPT Γ-point phonons, permittivity and Born charges with their ground state (8 atoms, 128 k-points, 432-point k-mesh for the density and further k-points of its own for the field's response): 63 s on 16 vCPUs (AMD EPYC).", "pydefect, finite-size charge corrections, 31 runs: 2 to 4 s each on 4 vCPUs (AMD EPYC), summing to 76 s.", "Its runs, timed or not, include those on the perfect crystal, and any on an element, but not those behind its hull of competing phases."]}}